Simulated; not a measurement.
{"formula": "LaAl2", "space_group": "Fd-3m", "property": "relaxed structure and ground state", "method": {"name": "PBE0", "program": "dft", "in_general": "The crystal is relaxed with density functional theory in a plane-wave PAW code, using PBE0, a hybrid functional with a quarter of exact exchange, with spin. DFT starts from a learned potential's guess (PET-MAD or PET-OMat) where that lies near the starting structure, and from the starting structure too where the guess goes far. A few collinear magnetic orders are tried wherever a moment survives, and the relaxation keeps the starting symmetry unless such an order lowers it. All this is at 0 K, for perfectly ordered crystals, without zero-point energy, spin–orbit coupling, a Hubbard U or long-range dispersion forces. Here r²SCAN relaxes each crystal first and searches its magnetic orders. PBE0 then relaxes it again on a coarser k-mesh, and its energy is corrected to the usual mesh by the change that r²SCAN shows between the two. In HSE06, where we tested it, that leaves an error of about 2 meV per atom in an insulator, and up to 20 in a metal. Where both functionals give a crystal no moments and a gap of over 0.15 eV, and r²SCAN shows that the coarser mesh displaces its structure, that is corrected in the same way."}, "notes": ["PBE0 began from r²SCAN's result, and ran on a coarser k-mesh. Its energy is corrected to the usual mesh by the change that r²SCAN shows between the two, which in a metal leaves it uncertain by 5 to 20 meV per atom."], "values": {"volume_Å3_per_atom": 22.42, "density_g_per_cm3": 4.76, "formation_energy_eV_per_atom": -0.594, "band_gap_eV": 0.0, "magnetic_order": "none"}, "structure": {"origin_choice": 2, "cell": {"a": 8.134}, "sites": [["La", "8a", 0.125, 0.125, 0.125], ["Al", "16d", 0.5, 0.5, 0.5]], "relaxed_in": "PBE0", "starting_structure": "a calculated one from the Materials Project", "before_relaxation": {"space_group": "Fd-3m", "origin_choice": 2, "cell": {"a": 8.129}, "sites": [["La", "8a", 0.125, 0.125, 0.125], ["Al", "16d", 0.5, 0.5, 0.5]]}}, "notes_on_the_results": {"notes": ["Relaxed LaAl₂: space group Fd-3m, 6 atoms in the primitive cell, 22.42 Å³ per atom, 4.76 g/cm³", "Neighbours: La has 12 Al at 3.37 Å and 4 La at 3.52 Å. Al has 6 Al at 2.88 Å and 6 La at 3.37 Å [icosahedron].", "Formation energy: −0.594 eV per atom, from double hcp La (space group P6_3/mmc) and fcc Al (space group Fm-3m).", "Magnetism: no moments. No lower state with moments came from a search in r²SCAN.", "r²SCAN had relaxed the crystal to 22.42 Å³ per atom.", "Band gap (PBE0): none, so it is a metal."]}, "run_times": {"this_calculation": ["r²SCAN single point, 11 runs: from 3 s (6 atoms, 6×6×6 k-mesh, light settings) to 14 s (12 atoms, 108 k-points, spin-polarised, light settings) on 4 vCPUs (Intel Xeon), summing to 75 s.", "r²SCAN relaxation (6 atoms, 7×7×7 k-mesh, 4 steps): 5 s on 4 vCPUs (Intel Xeon).", "PBE0 relaxation (6 atoms, 5×5×5 k-mesh, 2 steps): 30 s on 16 vCPUs (Intel Xeon).", "Together these used 13 vCPU-minutes."]}}